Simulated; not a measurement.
{"formula": "P2S7", "space_group": "P2_1/c", "property": "lattice thermal conductivity", "of": {"temperature_K": 300}, "method": {"name": "the phonons' Boltzmann equation with three-phonon, four-phonon and isotope scattering, and wave-like tunnelling between branches, on forces from r²SCAN+rVV10", "program": "The DFT code, phono3py 4.13 and FourPhonon 1.3, with our own scripts for the force constants", "known_error": "In our test of r²SCAN+rVV10 near 300 K on 14 crystals of layers or chains, and none of molecules, it was typically a factor of 1.4 from the measured value, and mostly too high."}, "notes": ["The conductivity is a mean over directions, for the perfect lattice as it is at 0 K, whether or not that survives to this temperature.", "The force constants were fitted to the forces in 70 randomly displaced supercells, with Born charges found by perturbation theory with r²SCAN.", "The strongest bonds set the cubic forces' share, which says little of a loosely held atom.", "The carriers' medians are weighted by the heat that each mode carries, and that of the free path needn't be the product of the other two. These medians follow whichever modes still carry the heat, so more scattering can raise them.", "Branches are counted from the lowest at each wavevector.", "The phonons' mesh has 175 wavevectors, and a listed mode's share of the heat is that of all its equivalent wavevectors together. The modes nearest Γ also stand for the longer waves that the mesh misses, so their shares, and those of the lowest frequencies, depend on the mesh. The four-phonon rates are sampled at random, so the lifetime and share of a mode that is scattered mostly that way can be far off.", "Tunnelling between branches is in the conductivity, and is left out of the shares of the heat and of the medians.", "An element's sites are numbered in the order in which the structure lists them.", "Wavevectors q are in the reciprocal axes of the conventional cell.", "The remaining notes are on the crystal's structure and ground state.", "The gap in r²SCAN+rVV10 is typically 20 to 30% too narrow, by our tests."], "caution": "Some of these results are doubtful; see the notes after them.", "values": {"conductivity_W_per_m_K": 0.83, "conductivity_by_axis_W_per_m_K": {"a": null, "b": null, "c": 1.3}, "isotopically_pure_conductivity_W_per_m_K": 0.84, "conductivity_in_100_nm_grains_W_per_m_K": 0.75, "frequency_below_which_heat_is_carried_in_100_nm_grains_cm-1": {"50%": 40, "90%": 208}, "percent_of_heat_by_the_lowest_three_branches_in_100_nm_grains": 39, "lattice_thermal_diffusivity_mm2_per_s": 0.59, "isochoric_heat_capacity_MJ_per_m3_K": 1.41, "heat_carriers": {"median_free_path_nm": 6.5, "median_speed_km_per_s": 1.6, "median_lifetime_ps": 3.8, "percent_of_heat_capacity_that_carries_half_the_heat": 1.8}, "frequency_below_which_heat_is_carried_cm-1": {"50%": 37, "90%": 199}, "percent_of_heat_by_frequency_cm-1": {"0 to 25": 31, "25 to 50": 31, "50 to 75": 9, "75 to 100": 4, "100 to 125": 4, "125 to 150": 3, "150 to 175": 2, "175 to 200": 6, "200 to 225": 4, "225 to 250": 3, "over 250": 3}, "percent_of_heat_by_branch": {"1": 14, "2": 18, "3": 13, "4": 6, "5": 5, "6": 3, "7 to 108": 41}, "modes_that_carry_the_most_heat": [{"branch": 3, "at": "q = (0, 0, 1/5)", "equivalent_wavevectors": 2, "frequency_cm-1": 21, "speed_km_per_s": 3.9, "lifetime_ps": 19, "percent_of_heat": 3.3}, {"branch": 2, "at": "q = (1/7, 0, 0)", "equivalent_wavevectors": 2, "frequency_cm-1": 16, "speed_km_per_s": 2.5, "lifetime_ps": 24, "percent_of_heat": 2.8}, {"branch": 3, "at": "q = (0, 1/5, 1/5)", "equivalent_wavevectors": 4, "frequency_cm-1": 22, "speed_km_per_s": 3.0, "lifetime_ps": 8.8, "percent_of_heat": 2.0}, {"branch": 1, "at": "q = (1/7, 1/5, 0)", "equivalent_wavevectors": 4, "frequency_cm-1": 16, "speed_km_per_s": 2.3, "lifetime_ps": 12, "percent_of_heat": 1.8}, {"branch": 2, "at": "q = (0, 1/5, 1/5)", "equivalent_wavevectors": 4, "frequency_cm-1": 19, "speed_km_per_s": 2.3, "lifetime_ps": 14, "percent_of_heat": 1.7}, {"branch": 2, "at": "q = (0, 0, 1/5)", "equivalent_wavevectors": 2, "frequency_cm-1": 9, "speed_km_per_s": 2.1, "lifetime_ps": 32, "percent_of_heat": 1.6}, {"branch": 3, "at": "q = (0, 1/5, 0)", "equivalent_wavevectors": 2, "frequency_cm-1": 19, "speed_km_per_s": 2.9, "lifetime_ps": 13, "percent_of_heat": 1.6}, {"branch": 5, "at": "q = (1/7, 0, −1/5)", "equivalent_wavevectors": 2, "frequency_cm-1": 32, "speed_km_per_s": 3.4, "lifetime_ps": 8.8, "percent_of_heat": 1.5}], "heat_capacity_weighted_anharmonic_linewidth_percent_of_frequency": 2.5, "cubic_forces_at_classical_thermal_displacements_percent_of_harmonic": 16, "four_phonon_percent_of_heat_carrying_phonons_scattering": 15, "tunnelling_percent_of_conductivity": 19}, "structure": {"cell": {"a": 6.506, "b": 10.755, "c": 12.64, "beta": 93.64}, "sites": [["P", "4e", 0.02, 0.1824, 0.1005], ["P", "4e", 0.3432, 0.7059, 0.8197], ["S", "4e", 0.0325, 0.6461, 0.8224], ["S", "4e", 0.0766, 0.2204, 0.9414], ["S", "4e", 0.1533, 0.6571, 0.1058], ["S", "4e", 0.2336, 0.0708, 0.1548], ["S", "4e", 0.2875, 0.6205, 0.3942], ["S", "4e", 0.404, 0.7404, 0.6605], ["S", "4e", 0.4476, 0.0969, 0.6187]], "relaxed_in": "r²SCAN+rVV10", "starting_structure": "a calculated one from the Materials Project"}, "ground_state": {"method": "r²SCAN+rVV10", "program": "dft", "energy_above_hull_meV_per_atom": 0, "magnetic_order": "none"}, "notes_on_the_results": {"notes": ["The lowest value by direction isn't settled, since much of it is tunnelling between modes, which this method overestimates across weakly bound layers or chains. So only the highest counts as a value.", "The conductivity would be 18% higher without four-phonon scattering, and 1% lower in the relaxation-time approximation.", "Our own correction for the longest sound waves, which phono3py's mesh samples poorly, gives 10% of the conductivity.", "The grains' walls are taken to scatter every phonon. The conductivity in grains includes 0.16 W/(m K) of tunnelling, which was calculated again with the walls' scattering added to the modes' widths.", "Tunnelling isn't calculated again for the mean values without four-phonon scattering and with one isotope of each element, but is held at 0.16 W/(m K).", "By the fitted force constants, the lowest optical mode at Γ is 23 cm⁻¹, moving the atoms mostly along c, with 78% of its kinetic energy on S (15% on S4 and 15% on S5) and 22% on P (12% on P1); and the lowest mode of the waves that double the cell, at q = (0, 1/2, 0), is 14 cm⁻¹, moving the atoms mostly along c, with 78% of its kinetic energy on S (13% on S4 and 13% on S5) and 22% on P (12% on P1 and 10% on P2). Under 40 cm⁻¹ the fit can be off by tens of cm⁻¹, and can hide a weak instability. A mode can be low because its atoms are heavy, so these shares needn't show which atom is held most loosely.", "A separate calculation of its harmonic spectrum, by frozen waves, found no imaginary mode at its own wavevectors."]}, "run_times": {"this_property": ["Drawing of randomly displaced supercells: 3 s on 4 vCPUs (AMD EPYC).", "r²SCAN+rVV10 single point, 74 runs: from 12 s (144 atoms, 1 k-point) to 1.7 min (180 atoms, 2×2×2 k-mesh) on 16 vCPUs (AMD EPYC), summing to 34 min.", "r²SCAN DFPT permittivity and Born charges with their ground state (36 atoms, 24 k-points, further k-points of its own for the field's response): 60 s on 16 vCPUs (AMD EPYC).", "phono3py and FourPhonon, phonon Boltzmann transport with three-phonon scattering and randomly sampled four-phonon processes, after a fit of force constants to given forces (36 atoms, 175 three-phonon q-points): 16 min on 16 vCPUs (AMD EPYC).", "Together these used 14 vCPU-hours."]}}